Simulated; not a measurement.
{"formula": "LaAg2BiS4", "space_group": "P2/m", "property": "Seebeck coefficient against doping and temperature", "of": {"carriers": "holes"}, "method": {"name": "Boltzmann equation at a constant relaxation time, on r²SCAN's bands with spin–orbit coupling", "program": "The DFT code and BoltzTraP2 26.3.1", "known_error": "In our tests on 18 doped crystals with gaps under 1 eV in r²SCAN, it missed 76 measured coefficients by 24 μV/K in the median, and nine in ten by under 100."}, "notes": ["BoltzTraP2 interpolated the bands from 611 k-points that symmetry leaves distinct, and misses further points near the edges by about 2 meV.", "Each mass is that of one parabolic band with as many holes and the same conductivity or Seebeck coefficient. Those are of the holes alone, and count the undoped crystal's own among them.", "The values without an axis are for grains of all orientations side by side. In so low a symmetry the axes are the conductivity's principal ones, which are found anew at each doping and temperature.", "While one sign of carrier conducts, the coefficient depends on how the relaxation time changes with energy, and not on its length. The second set of values has scattering in proportion to the density of states, which in doped crystals missed measurements by more, nearly always falling short, and sometimes had the wrong sign.", "The highest power factor is sought among the dopings of 10¹⁷ to 10²¹ per cm³ that give the coefficient the carriers' own sign, and leave the Fermi level within 0.5 eV of the gap.", "Doping only moves the Fermi level in the static crystal's bands, which is crude at 10²¹ per cm³. Phonon drag and polarons are left out, and whether the crystal can be so doped or so heated isn't calculated.", "The remaining notes are on the crystal's structure and ground state.", "r²SCAN puts Cu's and Ag's filled d levels too high, so such a compound's gap is typically 0.6 to 1.1 eV too narrow, and can close.", "With spin–orbit coupling a gap in r²SCAN is usually too narrow, so it needn't be nearer the real one than the gap without."], "caution": "Some of these results are doubtful; see the notes after them.", "values": {"net_doping_per_cm3": [1e+18, 1e+19, 1e+20, 1e+21], "seebeck_coefficient_microvolt_per_K": {"300 K": [517, 330, 178, 50], "600 K": [646, 452, 262, 98], "900 K": [242, 490, 315, 136]}, "seebeck_coefficient_with_scattering_by_density_of_states_microvolt_per_K": {"300 K": [364, 180, 75, -1], "600 K": [517, 328, 159, 28], "900 K": [-37, 368, 220, 59]}, "seebeck_coefficient_by_axis_microvolt_per_K": {"best conducting": {"300 K": [474, 288, 155, 50], "600 K": [627, 433, 249, 96], "900 K": [50, 491, 308, 134]}, "second": {"300 K": [590, 394, 203, 53], "600 K": [666, 474, 277, 102], "900 K": [400, 483, 324, 139]}, "third": {"300 K": [560, 368, 187, 48], "600 K": [654, 458, 263, 97], "900 K": [400, 498, 314, 137]}}, "conductivity_over_relaxation_time_1e18_per_ohm_m_s": {"300 K": [0.084, 0.83, 7.9, 64], "600 K": [0.071, 0.71, 6.9, 54], "900 K": [0.15, 0.57, 5.4, 43]}, "conductivity_over_relaxation_time_by_axis_1e18_per_ohm_m_s": {"best conducting": {"300 K": [0.14, 1.4, 11, 76], "600 K": [0.093, 0.92, 8.6, 64], "900 K": [0.2, 0.69, 6.6, 51]}, "second": {"300 K": [0.058, 0.61, 7.5, 72], "600 K": [0.07, 0.7, 7.1, 60], "900 K": [0.16, 0.61, 5.8, 48]}, "third": {"300 K": [0.05, 0.51, 5.6, 44], "600 K": [0.051, 0.51, 5.0, 38], "900 K": [0.093, 0.41, 3.9, 30]}}, "undoped_seebeck_coefficient_microvolt_per_K": {"600 K": 79, "900 K": 34}, "undoped_seebeck_coefficient_with_scattering_by_density_of_states_microvolt_per_K": {"600 K": -225, "900 K": -202}, "undoped_seebeck_coefficient_by_axis_microvolt_per_K": {"best conducting": {"600 K": -204, "900 K": -164}, "second": {"600 K": 327, "900 K": 237}, "third": {"600 K": 351, "900 K": 246}}, "undoped_conductivity_over_relaxation_time_1e18_per_ohm_m_s": {"600 K": 0.0061, "900 K": 0.14}, "undoped_conductivity_over_relaxation_time_by_axis_1e18_per_ohm_m_s": {"best conducting": {"600 K": 0.0087, "900 K": 0.21}, "second": {"600 K": 0.0062, "900 K": 0.13}, "third": {"600 K": 0.0034, "900 K": 0.078}}, "undoped_carriers_of_each_sign_per_cm3": {"600 K": 4.5e+16, "900 K": 1.2e+18}, "fermi_level_below_the_valence_band_top_eV": {"300 K": [-0.07, -0.01, 0.07, 0.23], "600 K": [-0.23, -0.11, 0.02, 0.2], "900 K": [-0.38, -0.24, -0.06, 0.16]}, "conductivity_mass_in_electron_masses": {"300 K": [0.34, 0.34, 0.36, 0.44], "600 K": [0.4, 0.4, 0.41, 0.52], "900 K": [0.51, 0.51, 0.52, 0.65]}, "seebeck_mass_in_electron_masses": {"300 K": [1.2, 1.3, 1.7, 1.7], "600 K": [1.7, 1.7, 1.7, 1.8], "900 K": [1.8, 1.8, 1.8, 1.8]}, "highest_power_factor_over_relaxation_time_1e10_W_per_m_K2_s": {"300 K": 28, "600 K": 63, "900 K": 85}, "doping_at_that_power_factor_per_cm3": {"300 K": 2e+20, "600 K": 4e+20, "900 K": 6e+20}, "seebeck_coefficient_at_that_power_factor_microvolt_per_K": {"300 K": 126, "600 K": 158, "900 K": 175}, "gap_of_these_bands_eV": 0.74}, "structure": {"cell": {"a": 6.639, "b": 4.141, "c": 7.183, "beta": 112.1}, "sites": [["Ag", "1a", 0, 0, 0], ["Ag", "1f", 0, 0.5, 0.5], ["La", "1e", 0.5, 0.5, 0], ["Bi", "1g", 0.5, 0, 0.5], ["S", "2m", 0.2467, 0, 0.7399], ["S", "2n", 0.2418, 0.5, 0.2483]], "relaxed_in": "r²SCAN", "starting_structure": "a calculated one from the Alexandria database"}, "ground_state": {"method": "r²SCAN", "program": "dft", "energy_above_hull_meV_per_atom": 59, "magnetic_order": "none"}, "notes_on_the_results": {"notes": ["The undoped crystal's own electrons and holes change the coefficient by 10 μV/K or more up to 10¹⁹ per cm³ at 900 K, and the second set's often at heavier doping and lower temperature too. Those values hang on the gap, and on giving electrons and holes the same relaxation time. r²SCAN usually makes a gap too narrow. HSE06 gives these bands a gap of 1.05 eV.", "The bands have a gap of 0.74 eV, against a gap of 0.95 eV without spin–orbit coupling. r²SCAN puts empty f bands too low and filled ones too high, so these results would be unreliable if the narrow f bands of La lay near a band edge, which this calculation doesn't tell.", "Within 0.3 eV of their top, the valence bands have maxima at the zone-boundary point k = (0, 0.5, 0) (one valley), at a point near k = (0.27, 0.21, 0.23) (4 valleys, 0.06 eV lower), at a point near k = (0.5, 0.25, −0.5) (2 valleys, 0.22 eV lower), at the zone-boundary point k = (0.5, 0, −0.5) (one valley, 0.26 eV lower) and further off at other points. Here k is in the reciprocal axes of the conventional cell. Valleys with a barrier of under 15 meV between them count as one.", "The undoped values hang on the gap, and the coefficient above all on the assumption that electrons and holes have the same relaxation time. At 600 and 900 K the two sets disagree even in its sign, so the bands alone don't settle it. At 600 K they hold only for a perfect crystal, since a real one's defects can outnumber so few carriers. At 300 K the gap is too wide for the sums to give them."]}, "run_times": {"this_property": ["r²SCAN+SOC single point with band energies, 4 runs (8 atoms, 54 k-points): from 11 s (bands at 24 k-points) to 62 s (bands at 297 k-points) on 16 vCPUs (Intel Xeon), summing to 2.6 min.", "BoltzTraP2, band interpolation and Boltzmann transport (8 atoms, 5 bands, 611 irreducible k-points): 22 s on 4 vCPUs (AMD EPYC).", "BoltzTraP2, band interpolation and search for valleys (8 atoms, 5 bands, 611 irreducible k-points): 22 s on 4 vCPUs (AMD EPYC).", "Together these used 45 vCPU-minutes."]}}